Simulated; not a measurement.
{"material": "amorphous Ta₀.₈La₀.₂O₁.₉₇N₀.₂₂ on monolayer WSe₂", "family": "amorphous insulators on monolayer channels", "design": {"channel": "WSe2", "host": "Ta", "guest": "La", "share": 0.2, "nitrogen": 0.1}, "what": "one periodic stack of amorphous Ta₀.₈La₀.₂O₁.₉₇N₀.₂₂ and monolayer WSe₂, with two interfaces", "formula": "La7Ta29W12H8N8O75Se24", "method": "A stack is periodic, with one perfect trigonal prismatic sheet of 12 formula units between the two faces of a film of the insulator. The film was melted and quenched alone by the learned potential PET-MAD, with every mass set to 25 u, and four hydrogens on each face, which extra anions balance (two H₂O in an oxide). Restraints kept it within 21 Å, the anions apart, and each hydrogen on an anion near its face. That potential, with D3's dispersion, laid the sheet on the film and set the stack's height. Then r²SCAN+rVV10 relaxed its atoms for up to about eight steps at Γ, and r²SCAN at one other k-point lined up the sheet and the film's middle by the potentials at their atoms. The insulator's edges are medians over 6 cells of the glass alone, which PET-MAD quenched and r²SCAN relaxed. They are from PBE0 with 1/ε∞ of exact exchange, in one snapshot of PET-MAD's zero-point and 300 K vibrations. The sheet is cut from the 2H crystal, as r²SCAN+rVV10 relaxes that. Its edges are the free sheet's in HSE06, each moved as spin–orbit coupling moves r²SCAN's. The code is our DFT code, but for the crystal, the spin–orbit shifts and the glass's ε∞, which are VASP's.", "check_against_measurements": {"summary": "This method failed its check, against 20 barriers for holes by photoemission on MoS₂ and WS₂ of one or more layers. A change of insulator was 1.31 eV off (root mean square), where 0.5 was allowed and predicting no change gives 1.28. The values were 1.0 eV off, and the worst, one each of TiO₂ and ZnO, 2.5 eV. Three changes of channel on silica were 0.95 eV off, against 0.57. Six conduction edges by internal photoemission were from 0.4 eV too low to 1.4 eV too high. These figures are from before hydrogen was tethered to the anions in the melt. The channel's gap, which the barrier for electrons subtracts, is unchecked, as are the density, the permittivity and the bonds.", "properties": {}}, "caveats": ["The barriers rest on the dipoles of the film's faces, which the potential and the assumed amount of hydrogen set, and the standard errors leave that out. The potential feels no long-range field, and nothing keeps a film unpolarised. So a stack's barriers are for the film's middle, between faces whose own can differ by 2 eV. An insulator that is grown on a sheet may meet it quite differently, and its screening of the sheet's gap isn't included.", "A stack has a gap if r²SCAN gives it over 0.3 eV at its one k-point. The others are averaged in, and the mean is unsound if they are the majority.", "By our own rule, a cell is partly crystallised if its cations' strongest Bragg peak is over half a perfect crystal's. Glassy ones have 0.15 to 0.4 of it, and some lie between.", "The hybrid's gaps of these glasses can miss those of real films by about 2 eV either way. Silica's is 9.9 eV against a measured 8.9 (Afanas'ev and Stesmans, 2000).", "The quick quench leaves defects in some films, such as molecules of water, or silicon with under four anions."], "this_stack": {"electron_barrier_ev": 0.242, "hole_barrier_ev": 2.889, "r2scan_gap_at_one_k_point_ev": 1.899}, "mean_of_all_stacks": {"electron_barrier_ev": 0.647, "hole_barrier_ev": 2.483, "percent_with_a_gap": 100.0}, "partly_crystallised": false, "strongest_bragg_peak_of_the_cations": 0.31, "closest_pair_across_without_hydrogen": {"atoms": "Se–O", "angstrom": 3.07}, "hydrogens_on_no_anion": 0, "oxygens_with_two_or_more_hydrogens": 1, "quench_ps": 14.1, "structure_from_learned_potential": {"lattice_angstrom": [[11.424, 0.0, 0.0], [-5.712, 9.894, 0.0], [0.0, 0.0, 25.464]], "sites_fractional": [["W", 0.1638, 0.6647, 0.0605], ["Se", 0.8302, 0.3315, 0.9956], ["Se", 0.8308, 0.332, 0.1249], ["W", 0.3299, 0.9975, 0.0605], ["Se", 0.9976, 0.665, 0.995], ["Se", 0.9971, 0.6642, 0.1259], ["W", 0.1636, 0.1642, 0.0608], ["Se", 0.8302, 0.8313, 0.9955], ["Se", 0.83, 0.8311, 0.1257], ["W", 0.3301, 0.498, 0.0604], ["Se", 0.9967, 0.1645, 0.9958], ["Se", 0.9971, 0.165, 0.126], ["W", 0.4965, 0.8311, 0.0604], ["Se", 0.1639, 0.4982, 0.9952], ["Se", 0.164, 0.4981, 0.1259], ["W", 0.4971, 0.331, 0.0603], ["Se", 0.1632, 0.9966, 0.9959], ["Se", 0.1636, 0.9977, 0.1262], ["W", 0.6634, 0.664, 0.0604], ["Se", 0.3305, 0.3313, 0.9955], ["Se", 0.3305, 0.3314, 0.1258], ["W", 0.8303, 0.9981, 0.0607], ["Se", 0.497, 0.6645, 0.9952], ["Se", 0.4967, 0.6644, 0.1254], ["W", 0.6624, 0.1648, 0.0602], ["Se", 0.3304, 0.8312, 0.9951], ["Se", 0.3303, 0.8313, 0.1259], ["W", 0.8305, 0.4991, 0.0602], ["Se", 0.4961, 0.1638, 0.9948], ["Se", 0.4957, 0.1641, 0.1253], ["W", 0.9968, 0.8305, 0.0608], ["Se", 0.6638, 0.4981, 0.9948], ["Se", 0.6634, 0.4972, 0.1255], ["W", 0.9981, 0.3319, 0.0605], ["Se", 0.6637, 0.9979, 0.9953], ["Se", 0.6634, 0.9996, 0.1251], ["Ta", 0.0484, 0.056, 0.8368], ["O", 0.1112, 0.1146, 0.4728], ["O", 0.9998, 0.0914, 0.3567], ["Ta", 0.6718, 0.3719, 0.7743], ["Ta", 0.9879, 0.2337, 0.6556], ["N", 0.6881, 0.6401, 0.255], ["O", 0.0675, 0.6878, 0.3739], ["O", 0.554, 0.2259, 0.7224], ["O", 0.7849, 0.474, 0.7148], ["O", 0.4983, 0.2705, 0.8121], ["O", 0.2223, 0.3524, 0.3029], ["Ta", 0.9066, 0.4754, 0.6576], ["O", 0.756, 0.9068, 0.3325], ["O", 0.5824, 0.7803, 0.6207], ["N", 0.8334, 0.7463, 0.7219], ["Ta", 0.6187, 0.7593, 0.2977], ["O", 0.5167, 0.7147, 0.7482], ["O", 0.4576, 0.2331, 0.6093], ["O", 0.7095, 0.7823, 0.814], ["O", 0.4146, 0.4619, 0.443], ["O", 0.9975, 0.6864, 0.7861], ["Ta", 0.0581, 0.1712, 0.5367], ["O", 0.4592, 0.1053, 0.3531], ["O", 0.2591, 0.6016, 0.3951], ["Ta", 0.9044, 0.6153, 0.4044], ["Ta", 0.62, 0.3513, 0.483], ["O", 0.4634, 0.7592, 0.3081], ["O", 0.2979, 0.9754, 0.7628], ["O", 0.4695, 0.9121, 0.4068], ["O", 0.0889, 0.9574, 0.6698], ["O", 0.9847, 0.4786, 0.5877], ["Ta", 0.7494, 0.9149, 0.5801], ["O", 0.1771, 0.3799, 0.6796], ["La", 0.2644, 0.5383, 0.5911], ["N", 0.9788, 0.8695, 0.8605], ["La", 0.8608, 0.9391, 0.4312], ["O", 0.7888, 0.3287, 0.8039], ["Ta", 0.5958, 0.0844, 0.3916], ["Ta", 0.2973, 0.2639, 0.4556], ["O", 0.406, 0.9788, 0.2581], ["La", 0.1828, 0.786, 0.7063], ["Ta", 0.511, 0.7962, 0.6837], ["Ta", 0.3737, 0.1564, 0.7588], ["N", 0.6978, 0.5508, 0.8034], ["Ta", 0.5561, 0.6029, 0.7948], ["O", 0.9108, 0.4984, 0.458], ["O", 0.4138, 0.6242, 0.5051], ["O", 0.2939, 0.1974, 0.3865], ["O", 0.0426, 0.5174, 0.705], ["O", 0.6679, 0.2288, 0.2271], ["Ta", 0.2625, 0.5107, 0.4568], ["O", 0.9679, 0.9473, 0.7706], ["O", 0.6695, 0.0199, 0.5797], ["Ta", 0.5821, 0.6236, 0.4796], ["N", 0.4301, 0.2409, 0.4887], ["O", 0.5335, 0.9621, 0.7005], ["O", 0.1387, 0.5258, 0.5033], ["Ta", 0.2247, 0.3214, 0.742], ["O", 0.9648, 0.3176, 0.3365], ["O", 0.7824, 0.527, 0.3456], ["O", 0.9818, 0.3398, 0.8835], ["O", 0.1697, 0.3552, 0.4104], ["O", 0.7709, 0.0847, 0.4034], ["O", 0.2162, 0.6535, 0.875], ["O", 0.7342, 0.4641, 0.6209], ["Ta", 0.9148, 0.9447, 0.6938], ["O", 0.5023, 0.8919, 0.8382], ["O", 0.8853, 0.0083, 0.5231], ["O", 0.1943, 0.071, 0.2845], ["O", 0.5478, 0.5782, 0.3389], ["O", 0.7425, 0.9275, 0.7095], ["O", 0.9109, 0.7679, 0.4283], ["O", 0.6416, 0.7415, 0.4265], ["O", 0.4111, 0.4466, 0.7582], ["O", 0.6468, 0.2451, 0.4329], ["Ta", 0.5293, 0.1439, 0.2816], ["O", 0.2205, 0.3446, 0.5093], ["Ta", 0.3611, 0.7149, 0.8326], ["O", 0.91, 0.0953, 0.8412], ["O", 0.2638, 0.6881, 0.7714], ["N", 0.9123, 0.0591, 0.6258], ["Ta", 0.788, 0.6483, 0.6594], ["O", 0.5942, 0.5532, 0.6636], ["Ta", 0.5315, 0.4226, 0.6063], ["O", 0.3312, 0.7072, 0.6612], ["Ta", 0.1781, 0.1761, 0.3302], ["O", 0.3307, 0.9831, 0.6427], ["O", 0.4415, 0.5999, 0.8481], ["O", 0.5234, 0.3201, 0.2836], ["La", 0.2997, 0.8094, 0.3358], ["O", 0.6736, 0.5174, 0.447], ["O", 0.882, 0.1115, 0.2567], ["La", 0.5869, 0.1305, 0.636], ["O", 0.6882, 0.7656, 0.529], ["O", 0.3772, 0.4312, 0.6032], ["Ta", 0.9345, 0.4082, 0.5174], ["O", 0.9711, 0.6673, 0.6493], ["Ta", 0.2549, 0.0944, 0.6382], ["N", 0.3048, 0.2109, 0.6975], ["O", 0.8412, 0.27, 0.6605], ["O", 0.1776, 0.5827, 0.2975], ["O", 0.7404, 0.333, 0.5324], ["O", 0.8269, 0.8108, 0.6252], ["O", 0.0184, 0.1512, 0.7175], ["Ta", 0.6332, 0.5003, 0.3052], ["O", 0.5941, 0.487, 0.5382], ["Ta", 0.8726, 0.742, 0.7983], ["N", 0.6701, 0.1154, 0.3176], ["O", 0.1444, 0.3756, 0.7906], ["O", 0.1531, 0.1463, 0.8957], ["O", 0.2145, 0.1705, 0.7922], ["La", 0.7042, 0.9797, 0.7939], ["O", 0.9434, 0.2565, 0.504], ["Ta", 0.1525, 0.4479, 0.3409], ["La", 0.0376, 0.5007, 0.807], ["O", 0.1674, 0.1244, 0.5791], ["O", 0.6492, 0.8485, 0.2295], ["Ta", 0.8416, 0.1234, 0.3293], ["O", 0.0763, 0.3097, 0.5903], ["H", 0.8355, 0.028, 0.237], ["H", 0.7512, 0.2275, 0.2282], ["H", 0.7342, 0.6679, 0.2197], ["H", 0.593, 0.8886, 0.2246], ["H", 0.2308, 0.2044, 0.9167], ["H", 0.9553, 0.2483, 0.8708], ["H", 0.9203, 0.3283, 0.9118], ["H", 0.9991, 0.8403, 0.8952]]}, "structure_after_r2scan": {"lattice_angstrom": [[11.424, 0.0, 0.0], [-5.712, 9.894, 0.0], [0.0, 0.0, 25.464]], "sites_fractional": [["W", 0.1565, 0.6604, 0.0592], ["Se", 0.8223, 0.3276, 0.9944], ["Se", 0.8236, 0.3283, 0.1241], ["W", 0.3225, 0.9935, 0.0593], ["Se", 0.9904, 0.6612, 0.9933], ["Se", 0.9899, 0.6609, 0.1249], ["W", 0.1558, 0.16, 0.0593], ["Se", 0.8223, 0.8276, 0.9939], ["Se", 0.8233, 0.8274, 0.1249], ["W", 0.323, 0.4948, 0.0594], ["Se", 0.9892, 0.16, 0.9939], ["Se", 0.9903, 0.1611, 0.1252], ["W", 0.4894, 0.8273, 0.0593], ["Se", 0.157, 0.4944, 0.9936], ["Se", 0.1565, 0.4942, 0.1252], ["W", 0.4898, 0.3272, 0.0591], ["Se", 0.1561, 0.9932, 0.994], ["Se", 0.1561, 0.9937, 0.1252], ["W", 0.6557, 0.6606, 0.0595], ["Se", 0.3233, 0.3281, 0.9943], ["Se", 0.3229, 0.3273, 0.1248], ["W", 0.8229, 0.9945, 0.0596], ["Se", 0.4896, 0.6612, 0.9936], ["Se", 0.4891, 0.6605, 0.1252], ["W", 0.6546, 0.1605, 0.0592], ["Se", 0.323, 0.8271, 0.9935], ["Se", 0.3227, 0.8271, 0.1251], ["W", 0.8233, 0.4956, 0.0591], ["Se", 0.4884, 0.1601, 0.9933], ["Se", 0.488, 0.1601, 0.1247], ["W", 0.9897, 0.8272, 0.0593], ["Se", 0.6561, 0.4947, 0.9935], ["Se", 0.6562, 0.4935, 0.1249], ["W", 0.9909, 0.3277, 0.0593], ["Se", 0.6563, 0.9941, 0.9937], ["Se", 0.6558, 0.9956, 0.1246], ["Ta", 0.0487, 0.0566, 0.8382], ["O", 0.1172, 0.1169, 0.4715], ["O", 0.0058, 0.0966, 0.3545], ["Ta", 0.6717, 0.373, 0.7747], ["Ta", 0.9867, 0.2347, 0.6559], ["N", 0.6991, 0.6424, 0.2563], ["O", 0.0719, 0.6847, 0.377], ["O", 0.5522, 0.2325, 0.7214], ["O", 0.7856, 0.4777, 0.7153], ["O", 0.4992, 0.2701, 0.813], ["O", 0.23, 0.3644, 0.3022], ["Ta", 0.905, 0.476, 0.6589], ["O", 0.7598, 0.9098, 0.3339], ["O", 0.588, 0.786, 0.6234], ["N", 0.8374, 0.7494, 0.7229], ["Ta", 0.6246, 0.7599, 0.299], ["O", 0.5117, 0.714, 0.7518], ["O", 0.4561, 0.2337, 0.609], ["O", 0.71, 0.7798, 0.8159], ["O", 0.4186, 0.465, 0.443], ["O", 0.9991, 0.6884, 0.7878], ["Ta", 0.0621, 0.1735, 0.5347], ["O", 0.4603, 0.0984, 0.3549], ["O", 0.2592, 0.6021, 0.3958], ["Ta", 0.9078, 0.6175, 0.4058], ["Ta", 0.6271, 0.355, 0.4833], ["O", 0.4682, 0.7581, 0.3088], ["O", 0.3017, 0.9787, 0.7628], ["O", 0.4791, 0.9111, 0.4095], ["O", 0.0871, 0.9605, 0.6712], ["O", 0.9879, 0.4781, 0.5892], ["Ta", 0.7496, 0.9171, 0.5801], ["O", 0.1774, 0.3824, 0.6795], ["La", 0.2628, 0.5392, 0.5924], ["N", 0.9801, 0.8713, 0.8616], ["La", 0.8653, 0.9432, 0.4297], ["O", 0.7882, 0.3259, 0.802], ["Ta", 0.6003, 0.0846, 0.3933], ["Ta", 0.3027, 0.2671, 0.4538], ["O", 0.3973, 0.969, 0.2623], ["La", 0.1846, 0.7868, 0.7069], ["Ta", 0.5146, 0.7994, 0.6862], ["Ta", 0.3731, 0.1592, 0.7594], ["N", 0.7008, 0.5515, 0.8043], ["Ta", 0.5569, 0.6021, 0.7965], ["O", 0.909, 0.5007, 0.4613], ["O", 0.4164, 0.6267, 0.5042], ["O", 0.3025, 0.2044, 0.3847], ["O", 0.0407, 0.5173, 0.7064], ["O", 0.6535, 0.1944, 0.2246], ["Ta", 0.2651, 0.5114, 0.4572], ["O", 0.9656, 0.9506, 0.7722], ["O", 0.6669, 0.0191, 0.5768], ["Ta", 0.5853, 0.6253, 0.4803], ["N", 0.4363, 0.246, 0.4878], ["O", 0.5336, 0.9652, 0.6997], ["O", 0.1395, 0.5244, 0.504], ["Ta", 0.2258, 0.3237, 0.7415], ["O", 0.9676, 0.3214, 0.3354], ["O", 0.7906, 0.5306, 0.3467], ["O", 0.9808, 0.3401, 0.8843], ["O", 0.1769, 0.3575, 0.4089], ["O", 0.779, 0.0911, 0.4034], ["O", 0.2163, 0.6467, 0.8744], ["O", 0.7343, 0.4648, 0.6218], ["Ta", 0.9128, 0.9468, 0.6951], ["O", 0.4986, 0.8864, 0.8403], ["O", 0.8898, 0.0098, 0.5237], ["O", 0.2087, 0.0928, 0.2812], ["O", 0.5563, 0.5799, 0.3395], ["O", 0.7388, 0.9244, 0.7136], ["O", 0.9173, 0.7735, 0.4274], ["O", 0.6471, 0.7448, 0.4277], ["O", 0.4124, 0.4462, 0.7582], ["O", 0.652, 0.2485, 0.4333], ["Ta", 0.5261, 0.1363, 0.282], ["O", 0.2231, 0.3467, 0.508], ["Ta", 0.3617, 0.7093, 0.8323], ["O", 0.9103, 0.0951, 0.8453], ["O", 0.2615, 0.6868, 0.7717], ["N", 0.903, 0.0567, 0.6287], ["Ta", 0.7901, 0.6518, 0.6602], ["O", 0.5962, 0.5556, 0.6643], ["Ta", 0.5329, 0.4242, 0.607], ["O", 0.3346, 0.7092, 0.6619], ["Ta", 0.186, 0.1886, 0.329], ["O", 0.3273, 0.9815, 0.6417], ["O", 0.4427, 0.5948, 0.8499], ["O", 0.5356, 0.3191, 0.2842], ["La", 0.3074, 0.8122, 0.3382], ["O", 0.6791, 0.5221, 0.4479], ["O", 0.8748, 0.1101, 0.256], ["La", 0.5847, 0.1307, 0.6345], ["O", 0.689, 0.7654, 0.5304], ["O", 0.3799, 0.4356, 0.6027], ["Ta", 0.9359, 0.4083, 0.519], ["O", 0.9718, 0.6685, 0.6495], ["Ta", 0.2531, 0.0943, 0.6383], ["N", 0.3035, 0.2123, 0.6972], ["O", 0.8399, 0.2719, 0.6606], ["O", 0.1806, 0.5889, 0.2973], ["O", 0.7406, 0.3306, 0.5344], ["O", 0.8286, 0.8133, 0.6258], ["O", 0.0163, 0.1532, 0.7179], ["Ta", 0.6402, 0.5005, 0.3054], ["O", 0.5972, 0.4898, 0.5392], ["Ta", 0.8737, 0.7436, 0.7995], ["N", 0.6714, 0.1152, 0.3191], ["O", 0.1454, 0.377, 0.7908], ["O", 0.1632, 0.1557, 0.8941], ["O", 0.2146, 0.1723, 0.7919], ["La", 0.706, 0.9813, 0.7989], ["O", 0.9461, 0.2576, 0.5041], ["Ta", 0.1548, 0.4541, 0.3403], ["La", 0.0374, 0.5015, 0.8087], ["O", 0.1647, 0.123, 0.5792], ["O", 0.6573, 0.8458, 0.23], ["Ta", 0.8459, 0.1272, 0.3287], ["O", 0.0775, 0.3053, 0.5906], ["H", 0.827, 0.0271, 0.2356], ["H", 0.7422, 0.2043, 0.2245], ["H", 0.7392, 0.6736, 0.22], ["H", 0.6001, 0.8842, 0.2229], ["H", 0.2556, 0.2252, 0.8998], ["H", 0.9572, 0.2482, 0.8729], ["H", 0.9235, 0.3289, 0.9142], ["H", 0.0117, 0.841, 0.8935]]}, "definitions": "The barrier for holes is the channel's valence edge less the insulator's, and that for electrons is the insulator's conduction edge less the channel's. By our own rule, the glass's valence edge passes over one filled level for every 20 anions, which in oxides usually puts it 0.2 to 0.7 eV under the highest, and with nitrogen can put it further. Its conduction edge passes over up to as many empty levels that are spread over fewer than ten atoms.", "run_times": ["r²SCAN and HSE06 on the channel in our DFT code, 2 runs (3 to 12 atoms): 24 to 45 s each on 16 vCPUs (AMD EPYC, Intel Xeon).", "melt, quench and vibrations of the glass with PET-MAD, 6 runs (96 atoms): 2,032 to 2,554 s each on 4 vCPUs (AMD EPYC).", "r²SCAN relaxation of the glass in our DFT code, 6 runs (96 atoms): 201 to 747 s each on 16 vCPUs (AMD EPYC, Intel Xeon).", "levels of the glass in our DFT code, once with HSE06 and twice with dielectric-dependent PBE0, 6 runs (96 atoms): 239 to 379 s each on 16 vCPUs (AMD EPYC, Intel Xeon).", "melt and quench of the film with PET-MAD, 16 runs (127 atoms): 1,803 to 2,802 s each on 4 vCPUs (AMD EPYC).", "relaxation of the sheet on the film with PET-MAD and D3, 16 runs (163 atoms): 360 to 1,049 s each on 4 vCPUs (AMD EPYC).", "r²SCAN+rVV10 relaxation of the stack in our DFT code, 16 runs (163 atoms): 88 to 225 s each on 16 vCPUs (AMD EPYC, Intel Xeon)."]}